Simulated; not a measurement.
{"formula": "Ba2MgIn4Al3", "space_group": "P-4m2", "property": "relaxed structure and formation energy", "method": {"name": "r²SCAN", "program": "dft", "known_error": "On alloys and other crystals with few anions or none in our tests, it missed measured formation enthalpies by 0.05 eV per atom and volumes by 1.5% on average. Its competing phases and elements may have used any of our builds. Put on one zero, their energies agreed within 0.13 meV per atom in nine of ten, but about one magnetic run in fifty ended in another state."}, "notes": ["A learned potential took the relaxation's first steps, and DFT finished it. No distortion of lower symmetry was looked for, except any that an order of spins or orbitals brings, so the crystal may be unstable against one.", "The hull is built from a list of measured and predicted phases of these elements, in the same method. Most of those were relaxed by a learned potential and then loosely by DFT, which in a few left the potential's cell as it was.", "The states at the Fermi level are averaged over about 0.1 eV.", "A label such as In1 counts that element's sites, in the structure's order.", "Our list of phases has no other structure of this formula, so none was compared."], "structure": {"cell": {"a": 4.78, "c": 11.893}, "sites": [["Ba", "2g", 0, 0.5, 0.2555], ["Mg", "1a", 0, 0, 0], ["In", "1c", 0.5, 0.5, 0.5], ["In", "1d", 0, 0, 0.5], ["In", "2g", 0, 0.5, 0.8636], ["Al", "1b", 0.5, 0.5, 0], ["Al", "2g", 0, 0.5, 0.6324]], "relaxed_in": "r²SCAN", "before_relaxation": {"source": "a calculated one from the Alexandria database", "space_group": "P-4m2", "cell": {"a": 4.809, "c": 11.931}, "sites": [["Ba", "2g", 0, 0.5, 0.2541], ["Mg", "1a", 0, 0, 0], ["In", "1c", 0.5, 0.5, 0.5], ["In", "1d", 0, 0, 0.5], ["In", "2g", 0, 0.5, 0.8639], ["Al", "1b", 0.5, 0.5, 0], ["Al", "2g", 0, 0.5, 0.6328]]}}, "values": {"formation_energy_eV_per_atom": -0.403, "energy_above_hull_meV_per_atom": 17, "cohesive_energy_eV_per_atom": 3.02, "band_gap_eV": 0.0, "states_at_fermi_level_per_eV_per_atom": 0.25, "unenhanced_sommerfeld_coefficient_mJ_per_K2_per_mol_of_atoms": 0.58, "density_g_per_cm3": 5.13, "volume_Å3_per_atom": 27.17, "magnetic_order": "none", "dimensions_of_bonding": 3, "is_polar": false, "nearest_neighbours_Å": {"In–Al": 2.75, "Mg–In": 2.89, "Ba–Al": 3.63}, "neighbours": {"Ba": "6 Al (4 at 3.63 and 2 at 3.87 Å), 8 In (4 at 3.66 and 4 at 3.76 Å) and 2 Mg at 3.87 Å", "Mg": "4 In at 2.89 Å, 4 Al at 3.38 Å and 4 Ba at 3.87 Å [distorted cuboctahedron]", "In1 and In2": "4 Al at 2.86 Å, 4 In at 3.38 Å and 4 Ba at 3.76 Å [distorted cuboctahedron]", "In3": "3 Al (1 at 2.75 and 2 at 2.89 Å), 2 Mg at 2.89 Å and 4 Ba at 3.66 Å", "Al1": "4 In at 2.89 Å, 4 Mg at 3.38 Å and 4 Ba at 3.87 Å [distorted cuboctahedron]", "Al2": "5 In (1 at 2.75 and 4 at 2.86 Å) and 4 Ba at 3.63 Å"}, "lowest_mixture_of_other_formulas": [{"formula": "BaMgIn3", "space_group": "I-4m2", "share_of_atoms": 0.5, "formation_energy_eV_per_atom": -0.5, "structure_is_from": "the Materials Project"}, {"formula": "BaAl4", "space_group": "I4/mmm", "share_of_atoms": 0.375, "formation_energy_eV_per_atom": -0.28, "structure_is_from": "the Materials Project"}, {"formula": "BaIn4", "space_group": "I4/mmm", "share_of_atoms": 0.125, "formation_energy_eV_per_atom": -0.513, "structure_is_from": "the Materials Project"}], "energy_above_that_mixture_meV_per_atom": 17}, "notes_on_the_results": {"notes": ["The formation energy is relative to bcc Ba, hcp Mg, tetragonal In and fcc Al.", "No moments survive from a start with parallel spins."]}, "run_times": {"relaxation_and_ground_state": ["The learned potential PET-MAD, first guess at the structure, which DFT may not use (10 atoms): 16 s on 4 vCPUs (AMD EPYC).", "r²SCAN single point, 4 runs (10 atoms): from 9 s (128 k-points, light settings) to 22 s (384 k-points) on 4 vCPUs (AMD EPYC), summing to 62 s.", "r²SCAN relaxation (10 atoms, 144 k-points, 5 steps): 8 s on 16 vCPUs (AMD EPYC).", "r²SCAN single point with band energies (10 atoms, 192 k-points, bands at 104 k-points): 10 s on 16 vCPUs (AMD EPYC).", "Together these used 10 vCPU-minutes."]}}